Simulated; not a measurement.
{"formula": "(H3O)FeMo2O8·2H2O", "space_group": "P1", "property": "band gap", "method": {"name": "HSE06, without phonons or spin–orbit coupling", "program": "dft", "known_error": "In our tests on 44 magnetic insulators of 3d metals, HSE06 missed the measured gap, mostly an edge of absorption, by 0.7 eV on average, and was usually too wide."}, "notes": ["Whether the gap is direct is judged in the zone of the magnetic cell, which is twice as large as the crystal's primitive cell and folds its bands.", "Excitations within a partly filled d shell can absorb light far below this gap.", "The remaining notes are on the crystal's structure and ground state.", "r²SCAN+U+rVV10 can choose the wrong magnetic order, or give one to a crystal that really has none."], "structure": {"cell": {"a": 5.695, "b": 5.866, "c": 7.895, "alpha": 96.28, "beta": 110.99, "gamma": 113.07}, "sites": [["Fe", "1a", 0.0159, 0.0141, -0.0005], ["Mo", "1a", 0.346, 0.9661, 0.7132], ["Mo", "1a", 0.704, 0.1073, 0.2995], ["O", "1a", 0.1116, 0.3604, 0.9172], ["O", "1a", 0.0926, 0.85, 0.8089], ["O", "1a", 0.1766, 0.8555, 0.4667], ["O", "1a", 0.429, 0.1828, 0.1742], ["O", "1a", 0.5091, 0.2965, 0.7853], ["O", "1a", 0.5309, 0.5262, 0.5123], ["O", "1a", 0.5536, 0.7769, 0.2768], ["O", "1a", 0.6176, 0.8589, 0.8011], ["O", "1a", 0.8657, 0.2925, 0.539], ["O", "1a", 0.9395, 0.1792, 0.1899], ["O", "1a", 0.941, 0.7022, 0.1003], ["H", "1a", -0.0259, 0.5679, 0.0446], ["H", "1a", 0.0359, 0.746, 0.2411], ["H", "1a", 0.3165, 0.4618, 0.9678], ["H", "1a", 0.5412, 0.6238, 0.4119], ["H", "1a", 0.5763, 0.647, 0.6342], ["H", "1a", 0.6684, 0.4549, 0.5399], ["H", "1a", 1.0316, 0.3408, 0.7793]], "relaxed_in": "r²SCAN+U+rVV10 (U = 2.5 eV on Fe and 2.7 eV on Mo)", "starting_structure": "a calculated one from the Alexandria database"}, "values": {"band_gap_eV": 3.92, "gap_type": "indirect, but nearly direct", "least_direct_gap_eV": 3.94, "sizes_of_the_largest_moments_within_atomic_spheres_μB": {"Fe": 4.06}}, "ground_state": {"method": "r²SCAN+U+rVV10", "program": "dft", "energy_above_hull_meV_per_atom": 36, "band_gap_eV": 2.9, "magnetic_order": "antiferromagnetic"}, "run_times": {"this_property": ["HSE06 single point with band energies (42 atoms, 24 k-points, bands at 5 k-points, spin-polarised): 1.9 min on 32 vCPUs (Intel Xeon)."]}}